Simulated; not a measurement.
{"fragment": "CH3C(CH2)NH2", "formula": "C3H7N", "covered_by": "Si*, 18 in the cell, or 15.6 a nm²", "face": "NiSi₂(111)", "about": "Part of a network of reactions for the thermal atomic layer deposition of NiSi2 on itself. The slab was cut from the crystal at rev-vdW-DF2's lattice (a = 5.437 Å), and is 10.9 Å thick, with its lowest 50% of atoms held and Si outermost. In rev-vdW-DF2 it had the lowest surface energy of 18 endings of 9 low-index faces that aren't polar, each in its smallest cell, at chemical potentials midway between those of the film's equilibria with its two neighbouring solids. In rev-vdW-DF2's tests of this slab with Cl, CO and an adatom, a finer k-mesh than the energies' moved an energy of adsorption by up to 0.02 eV (2.5%), a wider cell (where the site was the same) by 0.009 eV (1.1%), and more held layers by 0.01 eV (1.2%), where the percentages are of those energies' mean size.", "method": "Plane-wave PAW DFT in our DFT code. rev-vdW-DF2 made the structures and vibrations, from starts that learned potentials proposed, and r²SCAN+rVV10, optB88-vdW and RPBE are single points on those structures. optB88-vdW is close kin to rev-vdW-DF2, so their agreement shows little. RPBE has no dispersion, so it binds large fragments too weakly, to the slab and to each other. A star marks what is adsorbed. Energies are electronic, with no zero-point energy unless they say so. PET-MAD ran with D3 dispersion. The slab is Ni36Si72, with its lowest 54 atoms held, in a cell of 1.15 nm² by 30 Å, with a dipole correction. Its k-mesh is 2×2 shifted for structures and 3×3 shifted for energies, which are extrapolated from a Gaussian smearing of 0.2 eV. Each energy had a search for lower electronic states. rev-vdW-DF2's also tested for a magnet, and the other methods have spin only where it found one. In a bond or a structure the slab's atoms are marked (s) and the layer's (l), and z is from the slab's highest atom under the layer alone. Atoms count as bonded within 1.22 times the sum of their covalent radii plus 0.1 Å, and hollows of different stacking aren't told apart. Wavenumbers are with the slab held still, so by the reduced mass the stretch of a bond to one of its atoms is too low, by up to about half where that atom is much the lighter. The layer is held still too, so the stretch of a heavy atom's bond to one of its light atoms can be several times too low. The layer serves as the surface. Its atoms stay near their places in the lowest arrangement found in which all touch the slab, and none of the slab's moves by over about 1.8 Å. Each energy is taken against that layer alone. Whatever the equation names is added to the whole layer. Whether such a layer would form, or last at a process's temperature, isn't tested here.", "the_layer_alone_in_rev-vdW-DF2": {"copies_by_their_bonds": {"Si to 1 Ni and 3 Si": 9, "Si to 1 Si": 9}, "contacts_of_bonding_length_between_copies": {"Si–Si": 27}}, "known_errors": ["Against 9 binding energies of H, O and small molecules on Ru, Rh and Ir, derived from measurements, the mean absolute error was 0.33 eV (29% of the mean size) in rev-vdW-DF2, 0.49 (43%) in r²SCAN+rVV10, 0.33 (29%) in optB88-vdW and 0.29 (25%) in RPBE. In rev-vdW-DF2, all of them were too strong. RPBE's error is mostly that of NH₃ and two alkanes, which it binds too weakly or not at all. In rev-vdW-DF2, 7 differences between them of over 0.2 eV (0.61 on average) were 25% off, and 100% had the right sign. So rev-vdW-DF2 missed our pass mark (0.2 eV and 25%, with differences under 50% off and 85% right in sign). Trends between faces are barely tested. No measured case had a halogen, a precursor or a large ligand, or was on Mo or a compound.", "That check is of clean faces. Among spectators only two values were checked, water's binding among O on Ru and CO's barrier to burning among O on Rh (with 0.44 of a layer, against the measured 0.5), and the mean absolute error was 0.18 eV (20% of the mean size) in rev-vdW-DF2, 0.33 (37%) in r²SCAN+rVV10, 0.18 (21%) in optB88-vdW and 0.27 (30%) in RPBE. These are too few for a pass.", "A lower arrangement may exist. A fragment that is no step's reactant has seldom had such a start.", "Of 161 random states and tops on covered faces, a search twice as long from another seed found one lower by over 0.1 eV for 29 (18%), by 1.12 eV at most, and only a higher one for 25. It found one for 1 of the 2 that had none.", "In 14 random cases with no spin in the narrower cells, VASP's r²SCAN+rVV10 gave the saddles' heights over their two ends within 0.008 eV of this program's on average (1.0% of their mean size), and 0.04 eV at worst."], "search": "The learned potential PET-MAD relaxed 112 starts, and then 64 changes to the lowest. Another learned potential relaxed the lowest again, with more starts. DFT relaxed 5 of the proposed structures.", "reaction": "CH3C(CH2)NH2(g) → CH3C(CH2)NH2*", "its_energy_eV": {"covered": {"rev-vdW-DF2": -1.11, "r²SCAN+rVV10": -1.22, "optB88-vdW": -1.32, "RPBE": -0.27, "range": "1.05 eV, 107% of their mean size (0.21 eV without RPBE)", "signs": "agree"}, "clean": {"rev-vdW-DF2": -1.14, "r²SCAN+rVV10": -1.33, "optB88-vdW": -1.15, "RPBE": -0.35}}, "rise_from_the_clean_face_eV": {"rev-vdW-DF2": 0.03, "r²SCAN+rVV10": 0.12, "optB88-vdW": -0.17, "RPBE": 0.08, "range": "0.29 eV, of values near zero (0.29 eV without RPBE)", "signs": "differ"}, "in_rev-vdW-DF2": {"bonded": "C to 1 Si", "bonded_on_the_clean_face": "C to 1 Si", "bonds_to_the_slab_Å": {"C1–Si(l)": [2.01]}, "own_bonds_Å": {"C1–C4": 1.45, "C4–C5": 1.49, "C4–N9": 1.33}, "bader_charge_e": -0.05, "bader_charges_e": {"C1": -0.5, "C4": 0.54, "C5": 0.01, "N9": -1.14}, "work_function_eV": {"the_layer_alone": 4.77, "with_it": 3.38}, "structure_Å": "C1 0.00 0.00 4.98; H2 -0.95 0.39 5.36; H3 0.13 -1.06 5.24; C4 1.13 0.85 5.30; C5 0.96 2.31 5.53; H6 1.07 2.53 6.61; H7 -0.03 2.66 5.21; H8 1.74 2.89 5.00; N9 2.37 0.36 5.29; H10 3.16 1.00 5.17; H11 2.54 -0.60 5.01; Si(l) -0.13 0.00 2.97"}, "doubts": ["Some of these results are doubtful; see the notes after them."], "notes_on_the_results": {"doubts": ["CH3C(CH2)NH2* moves an atom of the slab or the layer by 1.31 Å, so it doesn't simply lie on the face as that was cut."]}, "run_times": ["a search for a fragment's layers with the learned potential PET-MAD (129 atoms): 3,088 s on 16 vCPUs (AMD EPYC).", "anneals by molecular dynamics, and relaxations with a learned potential, and not DFT (126 atoms): 99 s on one shared H100.", "relaxations with a learned potential, and not DFT, 2 runs (126 to 137 atoms): 1 to 18 s each on one shared H100.", "rev-vdW-DF2 relaxation of a slab in our DFT code, 7 runs (126 to 137 atoms): 89 to 490 s each on 16 vCPUs (AMD EPYC, Intel Xeon).", "rev-vdW-DF2 single point on a slab in our DFT code, with a search for lower electronic states, 4 runs (126 to 137 atoms): 62 to 525 s each on 16 vCPUs (AMD EPYC, Intel Xeon).", "a search for a fragment's poses with the learned potential PET-MAD (137 atoms): 1,020 s on 16 vCPUs (AMD EPYC).", "r²SCAN+rVV10 single point on a slab in our DFT code, with a search for lower electronic states, 2 runs (126 to 137 atoms): 443 to 629 s each on 16 vCPUs (Intel Xeon).", "optB88-vdW single point on a slab in our DFT code, with a search for lower electronic states, 2 runs (126 to 137 atoms): 98 to 143 s each on 16 vCPUs (AMD EPYC, Intel Xeon).", "RPBE single point on a slab in our DFT code, with a search for lower electronic states, 2 runs (126 to 137 atoms): 53 to 54 s each on 16 vCPUs (AMD EPYC).", "rev-vdW-DF2 force constants of an adsorbate by finite differences in our DFT code, 2 runs (137 atoms): 723 to 727 s each on 16 vCPUs (AMD EPYC)."]}